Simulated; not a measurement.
{"formula": "Na3AcO3", "space_group": "Pm-3m", "property": "refractive index and optical absorption", "method": {"name": "r²SCAN with spin–orbit coupling, by independent particles, with the shift that would give HSE06's gap without the coupling, and without excitons, local fields or phonons", "program": "dft", "known_error": "In our tests it missed 15 measured gaps of compounds of Tl, Pb or Bi by 0.4 eV on average, mostly too low, and eight refractive indices were 4% too high."}, "notes": ["Each transition is smeared by 0.1 eV, which limits how well an onset is placed.", "The onsets share the error of HSE06's gap. In our tests on 150 semiconductors to which it gave 1 to 4 eV, HSE06 missed the measured gap by 0.3 eV on average, and was up to about 1 eV too narrow in ionic ones.", "The remaining notes are on the crystal's structure and ground state.", "With spin–orbit coupling a gap in r²SCAN is usually too narrow, so it needn't be nearer the real one than the gap without."], "caution": "Some of these results are doubtful; see the notes after them.", "structure": {"cell": {"a": 4.994}, "sites": [["Na", "3c", 0, 0.5, 0.5], ["Ac", "1a", 0, 0, 0], ["O", "3d", 0.5, 0, 0]], "relaxed_in": "r²SCAN", "starting_structure": "a calculated one from the Alexandria database"}, "values": {"refractive_index_at_long_wavelengths": 1.8, "electronic_permittivity": 3.24, "refractive_index_at_589_nm": 1.83, "abbe_number": null, "onset_of_direct_absorption_at_1_per_μm_eV": 1.39, "onset_above_band_gap_eV": 0.06, "onset_of_direct_absorption_at_10_per_μm_eV": 3.74, "direct_absorption_at_589_nm_per_μm": 1.4, "efficiency_of_an_ideal_solar_cell_0.5_μm_thick_by_direct_absorption_percent": 25.3}, "ground_state": {"method": "r²SCAN", "program": "dft", "energy_above_hull_meV_per_atom": 41, "magnetic_order": "none"}, "notes_on_the_results": {"notes": ["Every transition is moved up by 0.92 eV, which without the coupling would make the least direct gap 1.72 eV, as in HSE06. The coupling narrows r²SCAN's least direct gap by 0.39 eV, to 0.41 eV, which the shift makes 1.33 eV. It narrows r²SCAN's band gap by 0.39 eV, and the same change turns the 1.72 eV in HSE06 into 1.33 eV.", "Up to 8 eV, the mean ε₂, smoothed by 0.1 eV, has peaks of 1.6 at 4.6 eV and 2.1 at 5.9 eV.", "Light of 589 nm lies above the direct gap, so the index there is the real part of a complex one, which we haven't tested and which can change fast with the wavelength. The index rises by 0.0329 from 656 to 486 nm, for an Abbe number of 25.2, which doesn't count, since the crystal absorbs at or near those wavelengths.", "Sunlight (AM1.5G) offers 35.3 mA/cm² above the band gap of 1.33 eV, of which a film 500 nm thick on a mirror, with no reflection at its front, absorbs 26.8. With only the radiative loss of a perfect absorber with that gap, a film's efficiency would be 25.3%. That is as uncertain as the absorption near the edge.", "Without the coupling, by the same functional and shift, absorption would reach 1 per μm at 1.80 eV, which is 0.08 eV above its band gap of 1.72 eV; at 589 nm the absorption would be 1.6 per μm and the index 1.85; a film's efficiency would be 21.7%.", "The shift exceeds the unshifted direct gap with the coupling, so the strength of the absorption near the edge is uncertain.", "The remaining notes are on the crystal's structure and ground state.", "At its size, the gap in r²SCAN is typically 20 to 40% too narrow, by our tests, and can be under half the real one."]}, "run_times": {"this_property": ["HSE06 single point (7 atoms, 128 k-points): 15 s on 16 vCPUs (Intel Xeon).", "r²SCAN+SOC single point with band energies (7 atoms, 128 k-points, with a search for the band edges over many further k-points): 16 s on 16 vCPUs (Intel Xeon).", "r²SCAN+SOC single point with independent-particle optics (7 atoms, 256 k-points, 32,000-point k-mesh for the optics, 76 empty bands): 25 min on 16 vCPUs (Intel Xeon).", "r²SCAN single point with independent-particle optics (7 atoms, 256 k-points, 32,000-point k-mesh for the optics, 38 empty bands): 92 s on 16 vCPUs (Intel Xeon).", "r²SCAN single point with independent-particle optics (7 atoms, 256 k-points, 38 empty bands, k·p interpolation between the k-points): 1.8 min on 4 vCPUs (Intel Xeon).", "Together these used 7.3 vCPU-hours."]}}